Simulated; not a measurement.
{"material": "amorphous SiO₂/largely crystalline HfO₂ with an oxide layer of Sn, at 10.9×10¹⁴ cations/cm²", "family": "thinner and thicker dipole layers between amorphous silica and largely crystalline hafnia", "design": {"dopant": "Sn", "codopant": null, "share": 50, "cations": 12}, "added_cations_1e14_per_cm2": {"Sn": 10.88}, "method": "Learned potentials made this structure. NEP89 quenched the two films, and PET-MAD relaxed them, and then, with every mass set to 25 u, melted the middle of the stack at 5000 K, held it at 3200 K for 4.5 ps, cooled it to 1400 K in 9 ps and then to 100 K, and relaxed it. r²SCAN at 500 eV (PAW, Γ point, dipole correction) then relaxed it for up to 12 steps, towards 0.12 eV/Å. Atoms tagged 0 stayed where the potentials put them, and those tagged 2 moved as one body. The undoped stacks' and crystalline oxides' values were calculated beforehand in the DFT code, with the same PAW files. A threshold shift is the vacuum step of a blank, which is the same stack with a layer of HfO₂, less this stack's. The blank's layer has as many cations as this one. What HSE06 adds to the blank is taken from a blank with eight. No cell was tested for whether bonds still join the silica to the hafnia.", "check_against_measurements": "At this dose the method failed its check. With La, Al and Y, mean shifts from the blank were 0.37 V off, where predicting no shift gives 0.29, though the three came out in the measured order. From the stack with no layer, which wasn't the check's zero, they were 0.20 V off. The measured values were interpolated or scaled from other doses, and the other elements and quantities are unchecked at this one. No measured shift was compared for Sn.", "limits": "There is no silicon channel, gate metal or fixed charge, and the layer was put at the interface by hand. The potentials have no explicit long-range electrostatics. PET-MAD's energies favour large dipoles more than r²SCAN's do, so it probably exaggerates differences between layers. The slab's free faces can set its gap. The melt's height is fixed by an assumed volume for each oxide, which the added thickness mostly repeats.", "note": "This is one small glass. Its step scatters from glass to glass by 0.6 to 1.2 V, depending on the layer, so only the mean of many is a prediction. A state's shares are as the DFT code divides it among the atoms, and another division would give other shares.", "zero_of_the_shifts": "The blank only adds HfO₂ to HfO₂, which should shift nothing, yet its vacuum step lies 0.41 ± 0.05 V from that of the stack with no layer, for an unknown cause. So the zero of these shifts is unsure by about that much, and those from the blank were mostly more negative than the measured ones.", "threshold_shift_of_all_cells_V": {"mean": 0.073, "standard_error": 0.07, "cells": 122, "mean_from_the_stack_with_no_layer": 0.473}, "r2SCAN": {"vacuum_step_hafnia_less_silica_eV": -1.397, "slab_gap_eV": 2.522, "highest_filled_state_shares": {"O": 0.96, "Si": 0.0, "Hf": 0.02, "Sn": 0.02}, "lowest_empty_state_shares": {"O": 0.6, "Si": 0.03, "Hf": 0.02, "Sn": 0.35}, "threshold_shift_V": -0.689, "largest_force_left_eV_per_angstrom": 0.114, "dopants": {"Sn": {"effective_coordination_number": 5.21, "oxygen_bond_angstrom": 2.055, "share_of_its_oxygens_on_Si": 0.42, "share_of_its_oxygens_on_Hf": 0.53}}, "Si_O_Si_bridges": 39, "oxygens_on_one_Si": 19, "O_O_bonds": 0}, "structure_from_the_learned_potentials": {"cell_angstrom": [10.5, 10.5, 31.0], "elements": "O O Si O Si O O O O O Si Si O O O O O O O Si O O Si O O O O O Si O O O O Si O Si O Si O O Si O O O Si O O O Si O Si Si Si Si Si O O O O O O O O O Si Si Si Si O Si O Si O O O Hf O O O O O O O Hf Hf O O O O O Hf Hf O O O O O O Hf Hf O O Hf O Hf O O Hf Hf O Hf Hf O O Hf O Hf O O Hf O O O O O O Hf O Hf O O Hf O O O Hf O Hf Hf O O Hf Hf O Sn O Sn Sn O Sn Sn O Sn O O O Sn Sn O O O O O O O O O O O Sn O O O O Sn O Sn O O Sn", "tags": "111011001000011111000100110010101011101010011011010000000011000001111111212212121112222111212211112111111221122112221222212122221122111211222112111111111111111111111111111111111111", "positions_angstrom": [[2.284, 3.584, 11.922], [0.294, 4.455, 10.11], [1.278, 0.666, 9.384], [2.556, 7.418, 8.824], [9.113, 4.192, 18.654], [6.251, 2.287, 16.894], [2.048, 0.667, 7.997], [3.734, 3.728, 6.064], [1.408, 9.636, 9.93], [0.396, 8.59, 7.78], [4.088, 7.032, 8.474], [5.14, 9.681, 6.945], [4.251, 5.845, 7.387], [0.876, 1.996, 17.85], [7.673, 8.748, 14.092], [8.559, 4.241, 12.541], [0.015, 7.504, 10.038], [1.996, 6.148, 11.752], [7.866, 5.01, 7.675], [4.957, 4.532, 6.748], [5.914, 10.472, 8.147], [8.191, 10.495, 9.446], [1.022, 4.642, 8.638], [4.654, 8.32, 7.684], [7.471, 0.491, 12.717], [6.248, 8.963, 10.263], [7.579, 8.41, 7.975], [7.849, 2.363, 8.414], [8.462, 9.796, 13.03], [9.134, 9.117, 5.903], [5.454, 2.571, 19.791], [1.551, 3.405, 7.726], [7.179, 4.2, 10.102], [1.189, 8.236, 9.128], [7.109, 6.255, 14.42], [9.298, 7.594, 11.121], [5.683, 7.185, 12.155], [7.139, 3.821, 8.494], [9.534, 10.106, 14.238], [9.204, 5.132, 5.532], [1.78, 4.784, 10.93], [6.347, 9.361, 5.87], [3.873, 10.435, 6.272], [2.471, 4.953, 9.462], [8.951, 8.946, 15.355], [7.524, 7.031, 5.788], [7.856, 7.009, 10.59], [10.313, 1.308, 9.162], [2.306, 0.413, 6.414], [2.113, 1.599, 10.376], [7.704, 5.474, 6.126], [7.001, 9.549, 8.97], [0.225, 5.644, 5.919], [2.143, 3.384, 6.184], [7.676, 8.526, 6.35], [5.615, 3.677, 7.965], [6.231, 4.824, 5.72], [2.024, 1.841, 5.68], [5.145, 6.692, 9.68], [8.577, 2.197, 10.929], [0.423, 7.21, 5.463], [0.58, 5.734, 7.513], [1.295, 9.807, 5.748], [1.266, 4.502, 5.355], [0.193, 8.676, 6.188], [6.24, 7.39, 10.681], [7.649, 3.429, 11.485], [8.74, 1.5, 9.488], [9.039, 9.129, 11.69], [4.978, 1.359, 16.524], [3.964, 1.31, 12.248], [2.468, 1.967, 11.89], [9.133, 6.8, 23.811], [9.013, 5.473, 15.826], [7.383, 9.553, 25.584], [5.636, 8.264, 25.204], [3.894, 2.72, 21.828], [2.137, 4.28, 23.621], [2.364, 7.77, 20.447], [3.887, 1.87, 25.643], [9.059, 7.798, 20.091], [3.838, 5.36, 21.838], [1.915, 5.347, 19.927], [9.139, 3.022, 25.209], [0.384, 0.436, 24.11], [5.641, 4.272, 23.624], [0.389, 1.87, 25.638], [3.905, 10.459, 21.954], [0.383, 2.82, 21.395], [7.418, 2.885, 21.745], [9.134, 8.265, 25.203], [9.091, 9.438, 21.512], [3.88, 9.554, 25.578], [7.384, 7.113, 25.631], [0.369, 5.399, 21.954], [0.307, 0.179, 22.027], [9.922, 9.797, 16.633], [5.313, 7.635, 20.631], [7.385, 5.681, 24.104], [3.877, 1.336, 20.262], [7.408, 8.186, 21.838], [4.081, 7.459, 18.176], [5.833, 9.479, 21.465], [7.418, 5.414, 21.991], [1.929, 9.454, 21.538], [3.882, 7.115, 25.63], [3.885, 4.31, 25.576], [3.839, 6.305, 19.935], [0.452, 6.761, 20.345], [0.38, 9.556, 25.575], [3.883, 5.683, 24.104], [7.222, 6.728, 20.431], [9.077, 5.271, 19.946], [7.389, 1.868, 25.645], [3.885, 0.436, 24.116], [0.386, 4.311, 25.572], [7.195, 6.201, 16.543], [5.639, 9.523, 23.626], [2.136, 6.803, 23.806], [5.639, 3.018, 25.211], [2.138, 1.55, 23.822], [3.882, 6.53, 14.352], [5.634, 6.797, 23.814], [2.062, 0.303, 20.048], [2.132, 9.526, 23.62], [9.137, 4.275, 23.621], [2.138, 3.022, 25.207], [5.638, 1.547, 23.829], [2.133, 4.007, 21.49], [6.849, 7.027, 18.379], [9.136, 1.551, 23.825], [7.386, 0.434, 24.117], [0.298, 8.189, 21.771], [9.173, 2.812, 19.51], [10.457, 4.53, 17.834], [2.134, 8.267, 25.2], [7.314, 9.52, 19.003], [5.693, 3.805, 21.54], [0.384, 5.685, 24.099], [7.389, 4.309, 25.579], [9.129, 9.526, 23.624], [9.07, 3.878, 21.56], [0.396, 6.012, 16.5], [0.385, 7.115, 25.626], [5.706, 7.746, 14.018], [1.659, 1.144, 13.026], [5.707, 3.753, 18.166], [2.291, 3.387, 17.853], [2.434, 2.798, 19.808], [9.092, 8.871, 18.31], [3.107, 0.018, 13.867], [6.304, 2.935, 12.265], [5.632, 8.873, 18.099], [5.817, 5.134, 19.956], [5.179, 10.285, 16.785], [5.53, 7.635, 16.051], [5.76, 1.28, 13.147], [3.854, 6.31, 16.469], [3.814, 2.07, 17.468], [1.932, 8.743, 13.744], [2.406, 0.087, 15.717], [0.048, 7.322, 18.122], [10.14, 7.787, 15.179], [4.928, 9.668, 13.559], [4.664, 1.492, 14.855], [3.856, 4.7, 18.457], [7.704, 4.458, 17.871], [2.224, 4.912, 16.511], [9.811, 10.29, 19.67], [8.997, 5.664, 13.795], [8.025, 8.266, 16.547], [7.411, 0.168, 21.936], [4.936, 10.145, 19.683], [9.797, 6.824, 12.442], [2.0, 6.721, 13.61], [0.604, 5.527, 14.384], [1.147, 9.137, 15.689], [2.029, 7.37, 16.12], [5.497, 5.063, 16.545], [0.396, 1.521, 19.725]]}, "structure_after_r2SCAN": {"cell_angstrom": [10.5, 10.5, 31.0], "elements": "O O Si O Si O O O O O Si Si O O O O O O O Si O O Si O O O O O Si O O O O Si O Si O Si O O Si O O O Si O O O Si O Si Si Si Si Si O O O O O O O O O Si Si Si Si O Si O Si O O O Hf O O O O O O O Hf Hf O O O O O Hf Hf O O O O O O Hf Hf O O Hf O Hf O O Hf Hf O Hf Hf O O Hf O Hf O O Hf O O O O O O Hf O Hf O O Hf O O O Hf O Hf Hf O O Hf Hf O Sn O Sn Sn O Sn Sn O Sn O O O Sn Sn O O O O O O O O O O O Sn O O O O Sn O Sn O O Sn", "tags": "111011001000011111000100110010101011101010011011010000000011000001111111212212121112222111212211112111111221122112221222212122221122111211222112111111111111111111111111111111111111", "positions_angstrom": [[2.353, 3.548, 11.909], [0.312, 4.406, 10.108], [1.242, 0.656, 9.362], [2.556, 7.418, 8.824], [8.95, 3.838, 18.495], [6.085, 2.007, 16.789], [2.048, 0.667, 7.997], [3.734, 3.728, 6.064], [1.382, 9.636, 9.931], [0.396, 8.59, 7.78], [4.088, 7.032, 8.474], [5.14, 9.681, 6.945], [4.251, 5.845, 7.387], [0.709, 1.682, 17.69], [7.57, 8.622, 14.042], [8.492, 4.142, 12.533], [0.026, 7.474, 10.021], [1.983, 6.106, 11.7], [7.866, 5.01, 7.675], [4.957, 4.532, 6.748], [5.914, 10.472, 8.147], [8.189, 10.479, 9.457], [1.022, 4.642, 8.638], [4.654, 8.32, 7.684], [7.405, 0.389, 12.73], [6.256, 8.939, 10.262], [7.579, 8.41, 7.975], [7.849, 2.363, 8.414], [8.393, 9.681, 13.009], [9.134, 9.117, 5.903], [5.215, 2.183, 19.638], [1.551, 3.405, 7.726], [7.15, 4.169, 10.104], [1.189, 8.236, 9.128], [7.014, 6.116, 14.348], [9.287, 7.532, 11.072], [5.704, 7.09, 12.1], [7.139, 3.821, 8.494], [9.475, 9.905, 14.223], [9.204, 5.132, 5.532], [1.807, 4.723, 10.907], [6.347, 9.361, 5.87], [3.873, 10.435, 6.272], [2.484, 4.942, 9.441], [8.824, 8.71, 15.293], [7.524, 7.031, 5.788], [7.858, 6.961, 10.511], [10.286, 1.294, 9.097], [2.306, 0.413, 6.414], [1.999, 1.604, 10.39], [7.704, 5.474, 6.126], [7.001, 9.549, 8.97], [0.225, 5.644, 5.919], [2.143, 3.384, 6.184], [7.676, 8.526, 6.35], [5.615, 3.677, 7.965], [6.231, 4.824, 5.72], [2.024, 1.841, 5.68], [5.151, 6.671, 9.65], [8.546, 2.14, 10.924], [0.423, 7.21, 5.463], [0.58, 5.734, 7.513], [1.295, 9.807, 5.748], [1.266, 4.502, 5.355], [0.193, 8.676, 6.188], [6.253, 7.354, 10.636], [7.594, 3.355, 11.464], [8.73, 1.483, 9.469], [8.996, 9.049, 11.667], [4.802, 1.095, 16.419], [3.951, 1.17, 12.078], [2.481, 1.922, 11.871], [8.91, 6.316, 23.683], [8.895, 5.233, 15.732], [7.161, 9.069, 25.456], [5.413, 7.78, 25.077], [3.69, 2.268, 21.715], [1.915, 3.796, 23.493], [2.156, 7.346, 20.334], [3.665, 1.386, 25.515], [8.847, 7.419, 19.943], [3.635, 4.906, 21.68], [1.695, 4.926, 19.787], [8.917, 2.538, 25.081], [0.162, -0.048, 23.982], [5.419, 3.788, 23.496], [0.166, 1.386, 25.51], [3.675, 10.005, 21.823], [0.169, 2.381, 21.243], [7.212, 2.443, 21.563], [8.911, 7.781, 25.075], [8.878, 9.032, 21.39], [3.658, 9.071, 25.451], [7.162, 6.629, 25.503], [0.159, 4.952, 21.822], [0.097, -0.272, 21.912], [9.783, 9.508, 16.589], [5.107, 7.186, 20.558], [7.162, 5.197, 23.977], [3.672, 0.925, 20.143], [7.212, 7.753, 21.709], [3.904, 7.12, 18.077], [5.605, 9.024, 21.365], [7.208, 4.964, 21.854], [1.715, 9.036, 21.407], [3.66, 6.631, 25.503], [3.662, 3.826, 25.449], [3.625, 5.923, 19.815], [0.235, 6.337, 20.227], [0.158, 9.072, 25.447], [3.661, 5.2, 23.977], [7.033, 6.313, 20.306], [8.891, 4.883, 19.815], [7.167, 1.384, 25.518], [3.663, -0.048, 23.989], [0.164, 3.827, 25.444], [7.05, 5.903, 16.446], [5.416, 9.039, 23.498], [1.913, 6.319, 23.679], [5.417, 2.535, 25.083], [1.915, 1.067, 23.695], [3.768, 6.368, 14.256], [5.412, 6.313, 23.686], [1.849, -0.103, 19.905], [1.91, 9.042, 23.493], [8.915, 3.792, 23.493], [1.916, 2.538, 25.079], [5.416, 1.064, 23.702], [1.926, 3.58, 21.365], [6.659, 6.706, 18.274], [8.913, 1.067, 23.697], [7.164, -0.05, 23.99], [0.082, 7.756, 21.634], [8.996, 2.444, 19.319], [10.306, 4.225, 17.711], [1.912, 7.783, 25.072], [7.138, 9.219, 18.826], [5.49, 3.372, 21.401], [0.162, 5.202, 23.971], [7.167, 3.825, 25.451], [8.907, 9.042, 23.496], [8.857, 3.446, 21.416], [0.269, 5.753, 16.409], [0.163, 6.631, 25.499], [5.603, 7.596, 13.961], [1.706, 1.138, 13.062], [5.528, 3.447, 18.06], [2.099, 3.102, 17.761], [2.231, 2.388, 19.683], [8.915, 8.536, 18.212], [3.032, -0.143, 13.823], [6.245, 2.835, 12.226], [5.456, 8.566, 17.956], [5.673, 4.717, 19.804], [5.006, 10.022, 16.666], [5.399, 7.41, 15.992], [5.674, 1.168, 13.051], [3.706, 6.068, 16.335], [3.607, 1.797, 17.295], [1.793, 8.62, 13.64], [2.298, -0.148, 15.666], [-0.106, 7.004, 18.023], [10.007, 7.554, 15.063], [4.813, 9.482, 13.483], [4.536, 1.291, 14.746], [3.677, 4.322, 18.393], [7.548, 4.14, 17.714], [2.092, 4.684, 16.439], [9.627, 9.928, 19.559], [8.939, 5.579, 13.734], [7.906, 7.956, 16.448], [7.182, -0.28, 21.815], [4.732, 9.722, 19.568], [9.756, 6.728, 12.384], [1.874, 6.601, 13.562], [0.518, 5.335, 14.279], [0.995, 8.948, 15.579], [1.884, 7.163, 15.99], [5.316, 4.802, 16.438], [0.221, 1.15, 19.544]]}, "run_times": ["melt and quench of 2 cells with the learned potential PET-MAD, 64 runs (180 atoms): 2,368 to 6,278 s each on 4 vCPUs (AMD EPYC, Intel Xeon).", "r²SCAN relaxation, 126 runs (180 atoms): 95 to 953 s each on 16 vCPUs (AMD EPYC, Intel Xeon).", "HSE06 single point, 4 runs (180 atoms): 495 to 912 s each on 16 vCPUs (AMD EPYC, Intel Xeon)."]}